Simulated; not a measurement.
{"formula": "Rb2SnAs2", "space_group": "Ibam", "property": "lattice thermal conductivity", "of": {"temperature_K": 600}, "method": {"name": "the phonons' Boltzmann equation with three-phonon, four-phonon and isotope scattering, and wave-like tunnelling between branches, on forces from r²SCAN+rVV10", "program": "The DFT code, phono3py 4.13 and FourPhonon 1.3, with our own scripts for the force constants", "known_error": "In our tests near 300 K, some in PBEsol, crystals that were too anharmonic for this method or had imaginary modes came out at 0.3 to 4 times the measured value."}, "notes": ["Wavevectors q are in the reciprocal axes of the conventional cell. After ≡ comes the shortest equivalent one.", "The values leave out spin–orbit coupling.", "The remaining notes are on the crystal's structure and ground state.", "The gap in r²SCAN+rVV10 is typically 20 to 30% too narrow, by our tests."], "caution": "Some of these results are doubtful; see the notes after them.", "values": {"conductivity_W_per_m_K": null}, "structure": {"cell": {"a": 7.422, "b": 14.014, "c": 6.904}, "sites": [["Rb", "8j", 0.1599, 0.3548, 0], ["Sn", "4a", 0, 0, 0.25], ["As", "8j", 0.1826, 0.104, 0]], "relaxed_in": "r²SCAN+rVV10", "starting_structure": "a measured one from the Crystallography Open Database"}, "ground_state": {"method": "r²SCAN+rVV10", "program": "dft", "energy_above_hull_meV_per_atom": 0, "magnetic_order": "none"}, "notes_on_the_results": {"notes": ["The conductivity isn't settled, since in displacements as large as thermal motion's at 600 K the cubic forces are 31.7% of the harmonic ones, and we trust force constants of the lattice at rest only up to 30%. The fitted force constants give no imaginary phonon.", "Its phonons' widths are on average 9.4% of their frequencies, where we trust this perturbation theory only up to 8%. Without four-phonon scattering, whose calculated rates are unsure once they are so high, the mean width would be 5.7%. The solution itself came to 0.46 W/(m K), as a mean over directions. That and the figures below may be far off, and count as no values. In our tests, crystals that were too anharmonic mostly came out at 0.4 to 0.9 times their measured conductivities, but CuI at 4 times. The force constants were fitted to the forces in 128 randomly displaced supercells, with Born charges found by perturbation theory with r²SCAN.", "By direction, the solution came to 0.35 W/(m K) along a, 0.33 along b and 0.68 along c.", "The heat capacity is 1.15 MJ/(m³ K). In displacements as large as classical thermal motion's, the cubic forces are 32% of the harmonic ones. The strongest bonds set that figure, which says little of a loosely held atom. Over all the modes, most of which carry little heat, the phonons' widths are on average 9.4% of their frequencies, and would be 5.7% without four-phonon scattering. Four-phonon collisions make 25% of the scattering of those that carry the heat.", "Half of the heat is carried by phonons below 29 cm⁻¹, and nine tenths below 174, in a spectrum that reaches 237 and whose widest gap runs from 144 to 164. Half is carried by free paths of over 4.1 nm, in modes that hold 1.9% of the heat capacity. Half is carried by phonons that are faster than 1.6 km/s, and half by those that live longer than 2.3 ps. These medians follow whichever modes still carry the heat, so more scattering can raise them. Those figures are of the mean over directions. In the worst one, half of the heat is carried by modes that hold 0.43% of the heat capacity, and the carriers' velocities have a median component that way of 0.99 km/s, and their lifetimes a median of 2.7 ps. In the best, those are 1.7%, 1.8 km/s and 1.4 ps.", "By frequency, in steps of 25 cm⁻¹ from zero, the shares of the heat are 44, 21, 8, 5, 6, 5, 1, 3 and 6%, with 1% above 225. By branch, counted from the lowest at each wavevector, the first 6 carry 19, 24, 19, 1, 1 and 1%, and the other 24 together 35%.", "These are the 8 modes with the largest shares of the heat on this mesh of 990 wavevectors, each with its number of equivalent wavevectors, its frequency, speed and lifetime, and their joint share: branch 3 at q = (0, 1/5, 1/11), ×4, 17 cm⁻¹, 2.8 km/s, 12 ps, 2.0%; branch 3 at q = (0, 0, 1/11), ×2, 16 cm⁻¹, 3.5 km/s, 14 ps, 2.0%; branch 2 at q = (1/9, 1/5, 1/11), ×8, 16 cm⁻¹, 2.1 km/s, 9.6 ps, 1.7%; branch 3 at q = (1/9, 1/5, 1/11), ×8, 21 cm⁻¹, 2.5 km/s, 6.1 ps, 1.5%; branch 3 at q = (1/9, 0, 1/11), ×4, 19 cm⁻¹, 3.0 km/s, 7.6 ps, 1.5%; branch 3 at q = (0, 1/5, 0), ×2, 15 cm⁻¹, 3.0 km/s, 12 ps, 1.4%; branch 2 at q = (0, 1/5, 0), ×2, 6 cm⁻¹, 1.2 km/s, 71 ps, 1.4%; branch 2 at q = (0, 2/5, 1/11), ×4, 16 cm⁻¹, 3.2 km/s, 7.9 ps, 1.4%. The modes nearest Γ also stand for the longer waves that the mesh misses, so their shares, and those of the lowest frequencies, depend on the mesh. The four-phonon rates are sampled at random, so the lifetime and share of a mode that is scattered mostly that way can be far off.", "It would be 30% higher without four-phonon scattering, the same with one isotope of each element, and 1% lower by relaxation times, which treat every collision as resisting the flow. Tunnelling between modes gives 27% of it, or 0.13 W/(m K), which is left out of the shares of the heat above. Our own correction for the longest sound waves, which phono3py's mesh samples poorly, gives 6% of the conductivity. In grains of 100 nm, whose walls scatter every phonon, it is 0.42 W/(m K), or 91% as much. That includes 0.13 W/(m K) of tunnelling, which was calculated again with the walls' scattering added to the modes' widths. Of the heat in those grains, tunnelling aside, half is carried below 31 cm⁻¹ and nine tenths below 182, and the lowest three branches carry 58%. With tunnelling, the conductivity within such a grain is 0.32 W/(m K) along a, 0.31 along b and 0.64 along c. Tunnelling isn't calculated again for the mean values without four-phonon scattering and with one isotope of each element, but is held at 0.13 W/(m K).", "By the fitted force constants, the lowest optical mode at Γ is 44 cm⁻¹, moving the atoms mostly along c, with 96% of its kinetic energy on Rb; and the lowest mode of the waves that double the cell, at the zone-boundary point q = (0, 0, 1) ≡ (0, 1, 0), is 9 cm⁻¹, moving the atoms mostly along c, with 37% of its kinetic energy on As, 34% on Rb and 29% on Sn. Under 40 cm⁻¹ the fit can be off by tens of cm⁻¹, and can hide a weak instability. A mode can be low because its atoms are heavy, so these shares needn't show which atom is held most loosely.", "At 600 K its phonons are strongly damped. Heat then also shifts their frequencies, which is left out, and can change the value by a third or more.", "In its harmonic spectrum, by frozen waves, a mode at Γ or on the zone's boundary is too soft, beside the calculation's noise, to be sure of its frequency or that it's real."]}, "run_times": {"this_property": ["Drawing of randomly displaced supercells: 2 s on 4 vCPUs (AMD EPYC).", "r²SCAN+rVV10 single point, 130 runs: from 6 s (30 atoms, 2×2×2 k-mesh) to 24 s (50 atoms, 6 k-points) on 16 vCPUs (AMD EPYC), summing to 29 min.", "r²SCAN+rVV10 single point, 2 runs (30 atoms, 4 k-points): 21 to 22 s each on 4 vCPUs (AMD EPYC).", "r²SCAN DFPT permittivity and Born charges with their ground state (10 atoms, 72 k-points, further k-points of its own for the field's response): 3.4 min on 4 vCPUs (Intel Xeon 6975P-C).", "phono3py and FourPhonon, phonon Boltzmann transport with three-phonon scattering and randomly sampled four-phonon processes, after a fit of force constants to given forces (10 atoms, 990 three-phonon q-points): 4.1 min on 16 vCPUs (AMD EPYC).", "Together these used 9.0 vCPU-hours."]}}